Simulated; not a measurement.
{"formula": "RbPrSe2", "space_group": "R-3m", "property": "phonon spectrum", "method": {"name": "harmonic phonons by finite displacements in r²SCAN+rVV10", "program": "Our DFT code for the forces and phonopy 4.13 for the interpolation, with our own scripts for the force constants and sums", "known_error": "In our tests of r²SCAN on insulators without moments, the highest optical frequency at Γ, without any longitudinal shift, was typically 1.3% from the measured one (91 crystals) and the entropy at 298 K 1.2% (62), with nine in ten within about 6 and 4%, but one soft polar mode was 30% too low."}, "notes": ["The force constants are from frozen waves at 8 distinct wavevectors, on a superlattice that is at least 17 Å across.", "The LO–TO splitting is from Born charges and ε∞ found by perturbation theory in our DFT code with r²SCAN.", "The optical frequencies at Γ are without the shift of the longitudinal modes.", "The sums over the modes are given whether or not the crystal survives to each temperature, and leave out anharmonicity and thermal expansion.", "The sums also lack the part of the 4f electrons that are held in the core.", "An instability between the calculated wavevectors could be missed, as could a weak one to a uniform strain.", "The Debye temperature is that of a Debye spectrum with the same mean frequency, and can lie far from the usual one, which rests on the sound waves.", "The dispersion's lines are in the reciprocal axes of the conventional cell, and run from Γ up to the wave that doubles the primitive cell. A point with * is interpolated, which is least sure for the lowest branches, and can make a real mode imaginary. At ζ = 0 the longitudinal modes have their shift for that direction.", "Wavevectors q are in the reciprocal axes of the conventional cell.", "Our tests of these vibrations against measurement had no crystal with a partly filled 4f shell in the core.", "The remaining notes are on the crystal's structure and ground state.", "Pr is calculated as trivalent, with its 4f electrons held in the core, so their moment and levels are left out. Its PAW file is pslibrary's, regenerated with an added f projector that was set by agreement with VASP.", "The gap in r²SCAN+rVV10 is usually too narrow, but the 4f levels that are left out, above all Pr's and Tb's, can really lie inside a wide gap, and make the real one narrower still."], "values": {"has_imaginary_modes": false, "highest_frequency_cm-1": 198, "optical_frequencies_at_gamma_cm-1": [72, 72, 109, 121, 121, 126, 126, 156, 171], "highest_longitudinal_frequency_at_gamma_cm-1": 198, "frequencies_at_zone_boundary_cm-1": {"q = (0, 0, 3/2)": [36, 36, 58, 61, 61, 96, 120, 120, 128, 128, 168, 196], "q = (0, 1/2, 1)": [56, 57, 78, 84, 85, 118, 123, 126, 128, 138, 158, 167], "q = (1/2, 0, 1/2)": [65, 70, 71, 84, 87, 109, 124, 126, 131, 137, 158, 167]}, "dispersion_cm-1": {"(ζ, 0, 0)": {"ζ = 0": [0, 0, 0, 72, 72, 109, 121, 126, 126, 156, 171, 197], "ζ = 3/8*": [62, 64, 69, 81, 88, 105, 124, 126, 134, 138, 151, 178], "ζ = 3/4": [37, 42, 68, 74, 89, 105, 123, 125, 133, 147, 159, 175], "ζ = 9/8*": [35, 42, 55, 62, 71, 99, 120, 127, 128, 144, 166, 188], "ζ = 3/2": [56, 57, 78, 84, 85, 118, 123, 126, 128, 138, 158, 167]}, "(ζ, ζ, 0)": {"ζ = 0": [0, 0, 0, 72, 72, 109, 121, 126, 126, 156, 171, 197], "ζ = 1/6*": [44, 62, 74, 75, 89, 96, 124, 126, 136, 149, 150, 181], "ζ = 1/4": [58, 75, 75, 80, 97, 111, 123, 128, 134, 146, 149, 165], "ζ = 1/3*": [69, 74, 75, 84, 108, 109, 125, 125, 131, 151, 151, 154], "ζ = 1/2": [56, 57, 78, 84, 85, 118, 123, 126, 128, 138, 158, 167]}, "(0, 0, ζ)": {"ζ = 0": [0, 0, 0, 72, 72, 121, 121, 126, 126, 126, 156, 198], "ζ = 3/8*": [12, 12, 18, 70, 70, 121, 121, 122, 126, 126, 159, 197], "ζ = 3/4*": [23, 23, 36, 67, 67, 112, 120, 120, 127, 127, 163, 197], "ζ = 9/8*": [32, 32, 51, 63, 63, 102, 120, 120, 128, 128, 166, 196], "ζ = 3/2": [36, 36, 58, 61, 61, 96, 120, 120, 128, 128, 168, 196]}}, "density_of_states": {"bin_width_cm-1": 10, "percent_of_modes": [0, 0, 1, 2, 3, 5, 8, 12, 8, 4, 4, 3, 17, 10, 7, 7, 4, 3, 2, 1]}, "mean_frequency_cm-1": 109, "mean_frequency_by_element_cm-1": {"Rb": 80, "Pr": 106, "Se": 125}, "debye_temperature_of_the_mean_frequency_K": 209, "widest_gap_cm-1": 0, "zero_point_energy_meV_per_atom": 20.3, "vibrational_free_energy_meV_per_atom": {"50 K": 19, "100 K": 13, "200 K": -15, "298 K": -54, "600 K": -219, "1000 K": -498}, "vibrational_entropy_J_per_K_mol_atoms": {"50 K": 6.8, "100 K": 18.2, "200 K": 33.6, "298 K": 43.2, "600 K": 60.4, "1000 K": 73.1}, "isochoric_heat_capacity_J_per_K_mol_atoms": {"50 K": 12.2, "100 K": 20.1, "200 K": 23.6, "298 K": 24.3, "600 K": 24.8, "1000 K": 24.9}, "isochoric_specific_heat_at_298_K_J_per_g_K": 0.253, "mean_on_site_force_constant_N_per_m": {"Rb": 35, "Pr": 110, "Se": 78}, "rms_displacement_along_one_axis_at_298_K_Å": {"Rb": 0.131, "Pr": 0.097, "Se": 0.101}, "rms_displacement_along_one_axis_at_0_K_Å": {"Rb": 0.052, "Pr": 0.037, "Se": 0.044}, "rms_displacement_by_axis_at_298_K_Å": {"Rb": {"c": 0.117, "perpendicular to c": 0.137}, "Pr": {"c": 0.107, "perpendicular to c": 0.091}, "Se": {"c": 0.102, "perpendicular to c": 0.101}}}, "structure": {"cell": {"a": 4.37, "c": 23.75}, "sites": [["Rb", "3a", 0, 0, 0], ["Pr", "3b", 0, 0, 0.5], ["Se", "6c", 0, 0, 0.2351]], "relaxed_in": "r²SCAN+rVV10", "starting_structure": "a measured one from the Crystallography Open Database"}, "ground_state": {"method": "r²SCAN+rVV10", "program": "our DFT code", "energy_above_hull_meV_per_atom": 0, "magnetic_order_without_4f_moments": "none"}, "notes_on_the_results": {"notes": ["The zone's boundary is listed only where a wave doubles the cell. The softest mode there has 55% of its kinetic energy on Pr and 45% on Se, and moves the atoms mostly perpendicular to c. Pr moves furthest.", "The spectrum has no gap wider than 6 cm⁻¹."]}, "run_times": {"this_property": ["Our DFT code, r²SCAN+rVV10 single point, 7 runs (4 atoms, 256 k-points): 8 to 22 s each on 4 vCPUs (AMD EPYC), summing to 2.2 min.", "Our DFT code, r²SCAN+rVV10 single point, 27 runs: from 11 s (8 atoms, 128 k-points) to 25 s (16 atoms, 64 k-points) on 16 vCPUs (AMD EPYC), summing to 8.1 min.", "Our DFT code, r²SCAN DFPT permittivity and Born charges with their ground state (4 atoms, 108 k-points, 256-point k-mesh for the field's response in a reduced basis, 400-point k-mesh for the sum of the electric susceptibility): 1.8 min on 4 vCPUs (AMD EPYC).", "phonopy, phonon spectrum and thermal properties from given force constants (4 atoms): 2 s on 4 vCPUs (AMD EPYC).", "phonopy, phonon density of states from given force constants (4 atoms): 2 s on 4 vCPUs (AMD EPYC).", "phonopy, phonon dispersion from given force constants (4 atoms): 1 s on 4 vCPUs (AMD EPYC).", "Together these used 2.4 vCPU-hours."]}}